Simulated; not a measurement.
{"formula": "KScCrBr6", "space_group": "C2/c", "property": "magnetic ordering temperature, exchange couplings and magnons", "method": {"name": "r²SCAN+U+rVV10 (U = 1 eV on Cr) fit to collinear orders' energies, with a classical Monte Carlo", "program": "The DFT code and UppASD 6.0.2", "known_error": "On oxides and fluorides with a U it was mostly too low, and came within a quarter of the measured ordering temperature for 7 of 9 in our first test but only 1 of 11 in a second, where it gave 0.1 to 2 times the measured one, and it was far too high for a ferromagnetic iodide."}, "notes": ["These values belong to the calculated collinear order, which may well not be the real one, and another order would have others.", "The couplings are from the energies of collinear orders, with the relaxed crystal held. 13 runs were made, in cells of up to 36 atoms. The k-meshes have 8 to 16 points.", "The Curie–Weiss temperature is much rougher than an ordering temperature, and can have the wrong sign where couplings compete.", "A coupling's neighbours are the number of such pairs that an atom of its first site has, on average.", "With the same couplings, quantum spins S would have mean-field and Curie–Weiss temperatures (S + 1)/S times as large as these classical ones.", "With a U the couplings and magnons may still be too strong. Classical spins order too low, which can hide that in the temperature.", "The remaining notes are on the crystal's structure and ground state.", "In our tests on five chlorides and bromides, the gap in r²SCAN with a U was up to 1.5 eV too narrow.", "r²SCAN+U+rVV10 can choose the wrong magnetic order, or give one to a crystal that really has none.", "With a U, an order of the d orbitals can distort a crystal far more than it really does."], "caution": "The crystal's structure or ground state is in some doubt; see the notes after the results.", "structure": {"cell": {"a": 7.055, "b": 11.574, "c": 14.032, "beta": 92.73}, "sites": [["K", "4a", 0, 0, 0], ["Sc", "4e", 0, 0.3346, 0.25], ["Cr", "4e", 0, 0.6731, 0.25], ["Br", "8f", 0.1238, 0.4884, 0.8605], ["Br", "8f", 0.1739, 0.1935, 0.3667], ["Br", "8f", 0.1849, 0.1738, 0.8507]], "relaxed_in": "r²SCAN+U+rVV10 (U = 1 eV on Cr)", "starting_structure": "a calculated one from the Alexandria database"}, "values": {"curie_temperature_K": 1.6, "mean_field_temperature_K": 3.5, "curie_weiss_temperature_K": 3.5, "model_keeps_the_order": true, "magnon_bandwidth_meV": 1.2, "spin_wave_stiffness_meV_Å2": 0.97, "exchange_stiffness_pJ_per_m": 0.01, "mean_spins_with_what_they_induce_μB": {"Cr": 4.0}, "chief_couplings": [{"pair": "Cr–Cr", "distance_Å": 6.78, "neighbours": 4, "J_meV": 0.28}, {"pair": "Cr–Cr", "distance_Å": 7.05, "neighbours": 2, "J_meV": -0.13}, {"pair": "Cr–Cr", "distance_Å": 7.9, "neighbours": 2, "J_meV": 0.0}, {"pair": "Cr–Cr", "distance_Å": 8.08, "neighbours": 2, "J_meV": 0.02}]}, "ground_state": {"method": "r²SCAN+U+rVV10", "program": "dft", "energy_above_hull_meV_per_atom": 28, "magnetic_order": "ferromagnetic", "kind_of_order_is_decided_in_this_method": false}, "notes_on_the_results": {"notes": ["They are fitted to E = −Σ J e·e over pairs of unit vectors, so a positive J favours parallel spins. There are 5 couplings, out to 8.2 Å, which take in those of longer bonds. Of the couplings, 1 is too small to tell from none, and taken as none. The fit misses the energies by 0.00 meV per spin, where those energies span 1.2 meV per spin.", "All of one atom's couplings add up to: Cr +0.90 meV.", "In the model this order is stable against every small turn, so no spiral, canting or other order lies lower.", "The magnons are from linear spin-wave theory without anisotropy. Their stiffness is the geometric mean of three principal values that run from 0.27 to 9.4 meV Å².", "The remaining notes are on the crystal's structure and ground state.", "The crystal's relaxation began in space group P-31c with 18 atoms in the primitive cell, and didn't keep that symmetry.", "The magnetic order is undecided, since the lowest states are too close to rank with confidence."]}, "run_times": {"this_property": ["r²SCAN+U+rVV10 single point, 13 runs (spin-polarised): from 10 s to 41 s (both of those: 36 atoms, 8 k-points) on 16 vCPUs, summing to 4.3 min.", "UppASD, classical Heisenberg Monte Carlo temperature scan with the model's ground state and spin waves (2 spins and 10 couplings per cell, supercells of some thousands of spins): 20 s on 16 vCPUs (AMD EPYC).", "Together these used 75 vCPU-minutes."]}}